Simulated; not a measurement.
{"material": "amorphous Pb₁₀Te₉₀ oxide", "nominal_atomic_percent": {"O": 65.52, "Pb": 3.45, "Te": 31.03}, "how_its_cells_were_made": "The learned potential PET-MAD-S 1.6 cooled 6 melts of about 100 atoms (starting temperature 2600 to 3000 K) at 57 to 67 K/ps, with its pressure corrected to DFT's, to 45% of their starting temperature, and then to 300 K in a few ps. VASP, in r²SCAN+rVV10 without spin, then relaxed each glass's atoms and volume at 0 K. Springs kept the hot anions from pairing. So fast a quench leaves more disorder than a real glass has, and the composition may really crystallise or unmix.", "cell": "Number 4 of 6. One cell's values scatter about the glass's.", "atoms_in_the_cell": {"O": 66, "Pb": 4, "Te": 31}, "structure": {"method": "A learned potential's quench, last relaxed in r²SCAN+rVV10 by our DFT code.", "cubic_cell_side_angstrom": 11.79, "positions_angstrom": {"O": [[6.63, 4.43, 4.16], [7.04, 9.02, 10.3], [2.97, 4.06, 9.96], [7.81, 2.77, 8.61], [10.85, 10.76, 8.02], [2.28, 10.26, 2.94], [7.25, 11.59, 3.29], [10.61, 1.45, 7.51], [11.45, 0.19, 10.3], [0.23, 11.78, 3.49], [1.59, 11.66, 7.89], [11.43, 8.18, 11.34], [2.29, 0.22, 10.59], [9.46, 10.11, 9.81], [4.46, 6.22, 4.11], [2.56, 1.49, 3.23], [0.21, 5.96, 3.53], [8.46, 8.97, 3.41], [10.38, 4.55, 9.17], [3.94, 1.96, 11.79], [6.52, 2.54, 2.24], [10.76, 8.33, 2.03], [6.41, 5.45, 7.38], [7.8, 4.7, 1.54], [11.34, 7.79, 8.69], [9.81, 5.75, 0.23], [2.99, 1.19, 5.84], [0.57, 9.36, 6.43], [2.28, 5.86, 5.67], [3.44, 8.49, 5.01], [2.33, 3.32, 7.62], [1.16, 5.6, 8.56], [4.16, 10.79, 7.07], [9.13, 7.26, 9.91], [8.77, 6.08, 6.11], [0.84, 6.18, 0.82], [4.62, 10.96, 4.2], [8.35, 1.56, 5.64], [0.83, 10.24, 0.35], [2.43, 8.07, 11.46], [4.03, 9.85, 10.26], [7.11, 4.88, 10.35], [4.07, 11.18, 0.9], [11.62, 1.6, 1.61], [5.51, 1.37, 6.88], [2.36, 8.04, 8.27], [1.85, 3.65, 0.59], [2.45, 4.9, 2.92], [10.41, 7.81, 4.84], [9.33, 5.45, 3.39], [4.11, 6.88, 1.48], [6.88, 2.3, 11.24], [10.95, 2.53, 4.84], [9.91, 10.92, 2.08], [7.17, 6.96, 0.17], [11.67, 3.82, 6.91], [6.7, 6.93, 2.71], [8.23, 11.39, 7.83], [5.14, 3.45, 8.67], [8.87, 1.63, 1.29], [9.52, 10.81, 5.44], [4.49, 3.91, 6.3], [4.92, 7.16, 10.47], [7.0, 8.13, 6.99], [7.94, 11.59, 11.23], [6.83, 9.82, 1.16]], "Pb": [[4.51, 8.8, 8.14], [9.35, 8.73, 7.72], [1.71, 3.23, 5.29], [4.71, 1.45, 4.12]], "Te": [[3.66, 4.58, 8.04], [8.55, 6.51, 1.56], [5.28, 5.73, 2.46], [7.11, 1.08, 0.93], [6.73, 9.82, 3.03], [7.89, 11.55, 5.95], [3.69, 0.75, 7.53], [0.98, 10.64, 10.26], [0.28, 11.22, 6.61], [4.19, 11.78, 10.98], [4.26, 8.41, 0.0], [8.37, 9.76, 11.46], [6.21, 3.29, 7.05], [0.87, 8.28, 1.02], [0.77, 4.7, 1.99], [8.22, 3.38, 10.32], [2.57, 6.71, 4.07], [7.01, 6.93, 10.08], [10.32, 0.89, 2.77], [1.61, 0.31, 2.14], [10.47, 5.95, 4.83], [2.96, 10.3, 4.75], [9.72, 0.15, 9.12], [3.6, 3.78, 11.7], [9.93, 2.81, 6.36], [7.9, 3.57, 3.12], [0.9, 7.38, 7.42], [6.94, 6.58, 5.95], [10.81, 6.5, 10.46], [10.34, 9.46, 3.49], [0.34, 3.89, 8.75]]}}, "density": {"method": "The volume that VASP's r²SCAN+rVV10 gave after the learned potential's quench.", "known_error": "It was 4% from the measured density (root mean square) in 45 oxide glasses and dense films.", "g_per_cm3": 5.92}, "thermal_conductivity": {"method": "Calculated by the harmonic theory of Allen and Feldman, in r²SCAN+rVV10 without spin, by our plane-wave PAW DFT code. That relaxed the cell's atoms again at its volume, to 0.003 eV/Å, and found its force constants by perturbation theory, at 500 eV and Γ. They were interpolated to 4×4×4 wavevectors, with the long-ranged forces of the Born charges. A mode's diffusivity sums its couplings to the others by the heat flux, and we gave that sum's delta function a Gaussian's standard deviation of 0.85 meV, which is four spacings of the lower half of the modes. The modes have Bose–Einstein statistics, and the structure is frozen at every temperature. Anharmonicity, the long free paths of sound waves, any electrons' heat and a film's interfaces are left out.", "known_error": "It usually reads low, and it failed its check on films. For about 55 bulk oxide glasses at room temperature, it gave a median 0.8 of the measured value, and 0.65 to 1.1 for eight in ten. About a quarter of those were measured as diffusivities, which we multiplied by our own heat capacities. For 19 oxide and nitride films the median was 0.8 too, but that range was 0.5 to 1.6, and it predicted the changes between one laboratory's films no better than assuming none. In–Zn and In–Ga–Zn oxides read 0.45 to 0.75, and no oxide of Hf or Zr could be checked. Other temperatures are nearly unchecked, and the cold values can be much lower still, as Si₃N₄'s was at 100 K.", "at_300_k_w_per_m_k": 0.474, "along_x_y_and_z_at_300_k_w_per_m_k": [0.486, 0.505, 0.431], "by_temperature_w_per_m_k": {"100 K": 0.284, "150 K": 0.358, "200 K": 0.41, "250 K": 0.447, "300 K": 0.474, "400 K": 0.509, "500 K": 0.528, "600 K": 0.54}}, "dielectric_response": {"method": "Perturbation theory in r²SCAN+rVV10 by our DFT code, on a shifted 2×2×2 mesh, with the ions' part from the harmonic modes at Γ. One soft mode can dominate that part in a cell.", "known_error": "These weren't themselves checked against measurements. In 356 oxide cells both constants were a median 2% above those of a method in VASP, whose static constant erred by about 25% against measured oxides. That one was 1.6 to 1.8 times too high for five of nine films with much La or Zr, and only 0.4 to 0.6 of the four highest measured constants, those of Nb₂O₅, SrTa₂O₆, LaLuO₃ and a bismuth borate.", "electronic_dielectric_constant": 4.67, "static_dielectric_constant": 26.5, "mean_born_charges_e": {"O": -2.25, "Pb": 3.33, "Te": 4.36}}, "run_times": ["r²SCAN+rVV10 relaxation, perturbation theory with a field and Allen–Feldman sums in our DFT code (101 atoms): 889 s on 16 vCPUs (AMD EPYC)."]}